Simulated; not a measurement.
{"formula": "La2CuO4", "space_group": "Cmce", "property": "magnetic ordering temperature, exchange couplings and magnons", "method": {"name": "r²SCAN linear response, with a classical Monte Carlo", "program": "The DFT code and UppASD 6.0.2"}, "notes": ["These values belong to the calculated collinear order, which may well not be the real one, and another order would have others.", "The spins are turned slightly, with all the electrons free to relax, and the energy is mapped on E = −Σ J e·e over pairs of unit vectors, so a positive J favours parallel spins.", "The response leaves out the U with which the crystal was relaxed.", "The Curie–Weiss temperature is much rougher than an ordering temperature, and can have the wrong sign where couplings compete.", "A coupling's neighbours are the number of such pairs that an atom of its first site has, on average.", "With the same couplings, quantum spins S would have mean-field and Curie–Weiss temperatures (S + 1)/S times as large as these classical ones.", "The remaining notes are on the crystal's structure and ground state.", "A real form can lie above another if it is made at high pressure or temperature. DFT can also misrank two forms, as r²SCAN puts rutile above anatase, and hcp Co above bcc.", "In our tests on ten oxides and oxychlorides of divalent Cu, the gap in r²SCAN with a U missed measured ones by 0.4 eV on average, and was from 1.0 too narrow to 0.4 too wide.", "r²SCAN+U can choose the wrong magnetic order, or give one to a crystal that really has none."], "caution": "Some of these results are doubtful; see the notes after them.", "structure": {"cell": {"a": 5.342, "b": 13.097, "c": 5.477}, "sites": [["La", "8f", 0, 0.1389, 0.4884], ["Cu", "4a", 0, 0, 0], ["O", "8e", 0.25, 0.4893, 0.25], ["O", "8f", 0, 0.1854, 0.0543]], "relaxed_in": "r²SCAN+U (U = 3 eV on Cu)", "starting_structure": "a calculated one from the Materials Project"}, "values": {"neel_temperature_K": 252, "mean_field_temperature_K": 461, "curie_weiss_temperature_K": -229, "model_keeps_the_order": true, "magnon_bandwidth_meV": 456, "fastest_magnon_speed_km_per_s": 160, "mean_spins_with_what_they_induce_μB": {"Cu": 0.67}, "chief_couplings": [{"pair": "Cu–Cu", "distance_Å": 3.83, "neighbours": 4, "spins": "opposed", "J_meV": -20.4}, {"pair": "Cu–Cu", "distance_Å": 5.34, "neighbours": 2, "spins": "parallel", "J_meV": 7.4}, {"pair": "Cu–Cu", "distance_Å": 5.48, "neighbours": 2, "spins": "parallel", "J_meV": 8.5}, {"pair": "Cu–Cu", "distance_Å": 7.65, "neighbours": 4, "spins": "parallel", "J_meV": -0.8}, {"pair": "Cu–Cu", "distance_Å": 8.47, "neighbours": 4, "spins": "opposed", "J_meV": -1.1}, {"pair": "Cu–Cu", "distance_Å": 8.64, "neighbours": 4, "spins": "opposed", "J_meV": -1.1}]}, "measured": ["The measured magnetic order is antiferromagnetic, by neutron diffraction, on a powder (quoted by Tranquada, arXiv:cond-mat/0512115, 2005).", "The measured Néel temperature is 325 K, by neutron scattering, on an annealed single crystal (quoted by Tranquada, arXiv:cond-mat/0512115, 2005).", "The measured speed of spin waves is 129.1 km/s, by inelastic neutron scattering, on a single crystal (quoted by Mason, arXiv:cond-mat/9812287, 1998).", "A real order can be non-collinear, or repeat over a longer distance than any of the few arrangements that are calculated.", "Measured: Néel temperature 300 K (orthorhombic).", "Measured: Néel temperature 300 K (approximate value).", "Measured: Néel temperature 320 K (approximate)."], "ground_state": {"method": "r²SCAN+U", "program": "dft", "energy_above_hull_meV_per_atom": 22, "magnetic_order": "antiferromagnetic"}, "notes_on_the_results": {"notes": ["In this calculation it is an insulator.", "All of one atom's couplings add up to: Cu +119 meV. In such a sum each counts as positive where it favours this order. The model fades them out between 7 and 14 Å, and each sum is of the faded ones, though the chief couplings are given whole. In the model, parallel spins lie 89 meV per spin above this order, with the structure held.", "This order isn't quite stable in the model, but cooling it in UppASD finds nothing that is lower by a thousandth of its energy.", "In one direction its order has next to no stiffness, since its layers or chains are hardly coupled or since couplings cancel, and a lone layer or chain of such spins never quite orders. So the Monte Carlo's figure is only an estimate: the temperature at which the order spreads across the finite sample that was simulated, or across one of its layers. Whether and where the real crystal orders would depend on its anisotropy and on quantum fluctuations, which are left out.", "The magnons are from linear spin-wave theory without anisotropy. The long waves' speed in the slowest direction couldn't be settled.", "The response is on a k-mesh of 72 points, with a smearing of 0.05 eV.", "On Cu, r²SCAN's magnons are probably too high, as Sr₂CuO₂Cl₂'s are by nearly half.", "The remaining notes are on the crystal's structure and ground state.", "The crystal's relaxation began in space group Cmc2_1 with 42 atoms in the primitive cell, and ended within 0.03 Å of the higher symmetry of space group Cmce.", "The crystal lies 22 meV per atom above another structure of this formula, one from the Materials Project in space group I4/mmm."]}, "run_times": {"this_property": ["r²SCAN single point (42 atoms, 30 k-points, spin-polarised, light settings): 2.5 min on 16 vCPUs (Intel Xeon).", "r²SCAN single point with exchange couplings (42 atoms, 72 k-points, spin-polarised): 15 min on 16 vCPUs (Intel Xeon).", "UppASD, classical Heisenberg Monte Carlo temperature scan with the model's ground state and spin waves (6 spins and 354 couplings per cell, supercells of some thousands of spins): 7.1 min on 2 vCPUs (AMD EPYC).", "Together these used 5.0 vCPU-hours."]}}